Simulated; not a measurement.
{"formula": "NaTbO2", "space_group": "I4_1/amd", "property": "dielectric response", "method": {"name": "r²SCAN perturbation theory, at 0 K", "program": "our DFT code", "known_error": "In our tests against measurements, in r²SCAN, electronic permittivities of main-group and closed-shell compounds were typically 4% too high (65 crystals), and static ones under 20 were 4% off (85, mostly measured at room temperature); in oxides with 4f in the core, three electronic ones were within 7% and four static ones under 30 were 1 to 22% off."}, "notes": ["The indices and the reflectance, at normal incidence, hold well below the gap and above the vibrations, and the polarisability is by Clausius and Mossotti's relation. A single permittivity is a mean over directions, and the single index and the reflectance follow from the mean electronic permittivity. The principal indices are listed lowest first, and the birefringence is their spread.", "Tensors have x along a and y in the plane of a and b, and a Born tensor is that of the atom at its site's listed position, with a row for each direction of the field.", "The listed frequencies are harmonic, at Γ and transverse, with each degenerate set given once. Stability away from Γ wasn't calculated.", "The remaining notes are on the crystal's structure and ground state.", "Tb is calculated as trivalent, with its 4f electrons held in the core, so their moment and levels are left out. Its PAW file is pslibrary's, regenerated with an added f projector that was set by agreement with VASP.", "Tb's filled 4f level can really lie above the anions' bands, and narrow the gap greatly.", "The gap in r²SCAN is usually too narrow, unless a real 4f level lies inside it."], "caution": "The crystal's structure or ground state is in some doubt; see the notes after the results.", "values": {"static_permittivity": 19.2, "electronic_permittivity": 3.54, "ionic_permittivity": 15.7, "refractive_index": 1.88, "principal_refractive_indices": [1.875, 1.875, 1.893], "birefringence": 0.019, "reflectance_below_the_gap": 0.094, "electronic_polarisability_Å3_per_formula_unit": 6.02, "static_permittivity_tensor": [[14.0, 0, 0], [0, 14.0, 0], [0, 0, 29.6]], "electronic_permittivity_tensor": [[3.52, 0, 0], [0, 3.52, 0], [0, 0, 3.59]], "born_charges_e": [{"site": "Na", "mean": 1.02, "tensor": [[0.99, 0, 0], [0, 0.99, 0], [0, 0, 1.08]]}, {"site": "Tb", "mean": 3.77, "tensor": [[3.8, 0, 0], [0, 3.8, 0], [0, 0, 3.7]]}, {"site": "O", "mean": -2.39, "tensor": [[-3.35, 0, 0], [0, -1.43, 0], [0, 0, -2.39]]}], "infrared_active_frequencies_cm-1": [78, 226, 289, 310, 378], "permittivity_that_each_adds": [6.08, 2.25, 2.59, 4.75, 0.03], "other_optical_frequencies_cm-1": [108, 117, 200, 225, 339, 402, 403, 409, 420], "highest_polar_longitudinal_frequency_cm-1": 577}, "structure": {"origin_choice": 2, "cell": {"a": 4.612, "c": 10.349}, "sites": [["Na", "4a", 0, 0.75, 0.125], ["Tb", "4b", 0, 0.25, 0.375], ["O", "8e", 0, 0.25, 0.1529]], "relaxed_in": "r²SCAN", "starting_structure": "a calculated one from the Materials Project"}, "ground_state": {"method": "r²SCAN", "program": "our DFT code", "energy_above_hull_meV_per_atom": 0, "magnetic_order_without_4f_moments": "none"}, "notes_on_the_results": {"notes": ["Of the 15.7 that the ions add to the mean permittivity, 6.08 comes from the vibration at 78 cm⁻¹ (kinetic energy 88% Na), 4.75 from that at 310 cm⁻¹ (63% O and 36% Na) and 2.59 from that at 289 cm⁻¹ (79% O and 20% Tb). The polar vibrations' mean frequency, weighted by what each adds and taken over inverse squares, is 118 cm⁻¹.", "The lowest optical vibration's kinetic energy is 88% Na, and the highest one's 100% O.", "The structure's symmetry forbids piezoelectricity.", "The remaining notes are on the crystal's structure and ground state.", "Only estimates put some other structures of this formula higher, so one may still be lower. They rest on stored DFT results in VASP's r²SCAN, shifted by a fit to the scale of our DFT code's r²SCAN. Only the shift depends on structures that a learned potential relaxed."]}, "run_times": {"this_property": ["Our DFT code, r²SCAN DFPT Γ-point phonons, permittivity and Born charges with their ground state (8 atoms, 75 k-points, 144-point k-mesh for the field's response in a reduced basis, 672-point k-mesh for the sum of the electric susceptibility): 2.9 min on 4 vCPUs (AMD EPYC)."]}}